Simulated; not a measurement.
{"formula": "Hf2Co4Ga3", "space_group": "C2/m", "property": "plasma frequency and Fermi velocity", "method": {"name": "r²SCAN", "program": "The DFT code and BoltzTraP2 26.3.1", "known_error": "In our tests on 28 metals, its plasma frequencies missed the measured ones by 13% in the median and were mostly too high, most of all in the magnets Fe and FeSn, at 1.7 and 2.6 times the measured."}, "notes": ["BoltzTraP2 interpolated the bands from 1636 irreducible k-points. The sums over the Fermi surface are at 300 K, without spin–orbit coupling. The plasma frequency is Drude's, unscreened. All electrons are taken to have one mean free path λ, which isn't calculated. Correlations that make electrons heavier are left out.", "These are the figures of the magnetic order that is given, and can change much with that order.", "The remaining notes are on the crystal's structure and ground state.", "r²SCAN puts the magnetic metals Cr, Fe and Co too low in energy beside many of their compounds, so one that has been made can seem unstable, most of all where that element is among its competing phases.", "r²SCAN can give a metal moments that are too large, or that the real one lacks, and can choose the wrong order."], "caution": "The crystal's structure or ground state is in some doubt; see the notes after the results.", "values": {"plasma_frequency_eV": 2.5, "rms_fermi_velocity_1e5_m_per_s": 3.24, "resistivity_times_mean_free_path_1e-16_ohm_m2": 27.1, "lowest_plasma_frequency_eV": 0.65, "highest_plasma_frequency_eV": 3.39, "resistivity_times_mean_free_path_along_best_axis_1e-16_ohm_m2": 15.4, "resistivity_times_mean_free_path_along_worst_axis_1e-16_ohm_m2": 291}, "structure": {"cell": {"a": 7.471, "b": 4.323, "c": 7.862, "beta": 96.63}, "sites": [["Hf", "4i", 0.3605, 0, 0.2225], ["Co", "4i", 0.0418, 0, 0.3423], ["Co", "4i", 0.3202, 0, 0.8948], ["Ga", "2a", 0, 0, 0], ["Ga", "4i", 0.2833, 0, 0.588]], "relaxed_in": "r²SCAN", "starting_structure": "a calculated one from the Alexandria database"}, "ground_state": {"method": "r²SCAN", "program": "dft", "energy_above_hull_meV_per_atom": 68, "magnetic_order": "antiferromagnetic", "kind_of_order_is_decided_in_this_method": false}, "notes_on_the_results": {"notes": ["The plasma frequency is 3.39 eV along a, 2.60 along b and 0.65 normal to the ab plane, with a root mean square of 2.50. On their own k-mesh, these sums have 0.32 states per eV and atom at the Fermi level.", "The resistivity times λ is 15.4 × 10⁻¹⁶ Ω m² along a, 23.5 along b and 291 normal to the ab plane, with a harmonic mean of 27.1.", "The remaining notes are on the crystal's structure and ground state.", "The magnetic order is undecided, since the lowest states are too close to rank with confidence."]}, "run_times": {"this_property": ["r²SCAN single point with band energies, 11 runs (18 atoms, 392 k-points, spin-polarised): from 73 s (bands at 291 k-points) to 6.7 min (bands at 320 k-points) on 16 vCPUs, summing to 28 min.", "BoltzTraP2, band interpolation and Boltzmann transport, 4 runs (18 atoms, 18 bands): from 5 s (102 irreducible k-points) to 22 s (1,636 irreducible k-points) on 4 vCPUs (AMD EPYC), summing to 40 s.", "Together these used 7.5 vCPU-hours."]}}